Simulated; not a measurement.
{"formula": "CuAl6(PO4)4(OH)8·4H2O", "space_group": "P-1", "property": "magnetic ground state among collinear orders", "method": {"name": "r²SCAN", "program": "dft", "known_error": "On insulators without a U in our tests, it told rightly whether a magnet has a net moment or is an antiferromagnet in 124 of 135, missed measured ordered moments by 0.4 μB on average, and gave an order to 9 of 22 that really have none. Its competing phases and elements may have used any of our builds. Put on one zero, their energies agreed within 0.13 meV per atom in nine of ten, but about one magnetic run in fifty ended in another state."}, "notes": ["The moments are spins alone, and a site's is that within a sphere whose radius is about 0.4 of its atom's shortest bond.", "A label such as O1 counts that element's sites, in the structure's order."], "caution": "Some of these results are doubtful; see the notes after them.", "structure": {"cell": {"a": 7.402, "b": 7.626, "c": 9.889, "alpha": 68.33, "beta": 69.67, "gamma": 65.17}, "sites": [["Cu", "1a", 0, 0, 0], ["Al", "2i", 0.2449, 0.5018, 0.2429], ["Al", "2i", 0.244, 0.8154, 0.7261], ["Al", "2i", 0.2866, 0.1748, 0.7516], ["H", "2i", 0.0132, 0.6577, 0.0832], ["H", "2i", 0.1298, 0.9347, 0.2602], ["H", "2i", 0.1747, 0.1642, 0.5438], ["H", "2i", 0.146, 0.1523, 0.1785], ["H", "2i", 0.3455, 0.8149, 0.9506], ["H", "2i", 0.3505, 0.8831, 0.4072], ["H", "2i", 0.4056, 0.084, 0.3317], ["H", "2i", 0.4298, 0.3006, 0.429], ["P", "2i", 0.1598, 0.6127, 0.5406], ["P", "2i", 0.3497, 0.3853, 0.9435], ["O", "2i", 0.012, 0.7207, 0.153], ["O", "2i", 0.062, 0.0689, 0.2027], ["O", "2i", 0.0657, 0.3649, 0.3869], ["O", "2i", 0.1983, 0.6561, 0.3703], ["O", "2i", 0.2148, 0.5896, 0.8664], ["O", "2i", 0.2141, 0.7716, 0.5651], ["O", "2i", 0.2348, 0.0752, 0.6279], ["O", "2i", 0.2645, 0.9142, 0.8769], ["O", "2i", 0.2713, 0.3558, 0.1137], ["O", "2i", 0.2993, 0.4027, 0.6045], ["O", "2i", 0.3293, 0.2202, 0.9045], ["O", "2i", 0.4238, 0.6322, 0.0982], ["O", "2i", 0.4251, 0.9567, 0.3155], ["O", "2i", 0.4648, 0.2918, 0.3268]], "relaxed_in": "r²SCAN", "starting_structure": "a measured one from the Crystallography Open Database"}, "values": {"magnetic_order": "ferromagnetic", "kind_of_order_is_decided_in_this_method": false, "net_moment_μB_per_formula_unit": 1.0, "magnetisation_T": 0.025, "site_moments_μB": {"Cu": 0.69, "O1": 0.03, "O8": 0.03}}, "ground_state": {"method": "r²SCAN", "program": "dft", "energy_above_hull_meV_per_atom": 0}, "notes_on_the_results": {"notes": ["Learned potentials relaxed some other structures of this formula and put them higher, and DFT didn't calculate them, so one may still be lower.", "The magnetic order is undecided, since the lowest states are too close to rank with confidence. One of them has opposed spins and no net moment, and the values are for another. The spins lie 7.4 Å or more apart and hardly couple, so they would be paramagnetic at all but the lowest temperatures.", "This is the lowest state found from nine collinear starts. With the full k-points, and relaxed only where that promised a gain, the best other state, in which the share of Cu–Cu pairs that are opposed is none at 7.40 Å, all at 7.63 Å and none at 9.89 Å, lies within 0.1 meV per Cu of it.", "Without a U, the gap in r²SCAN of a compound with moments on an open d shell can be several times too narrow."]}}